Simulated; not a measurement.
{"formula": "SrCa3Au", "space_group": "Cm", "property": "magnetic ground state among collinear orders", "method": {"name": "r²SCAN", "program": "dft", "known_error": "On metals with no moment on V to Ni or in an f shell in our tests, it told rightly whether a magnet has a net moment or is an antiferromagnet in 4 of 7, gave moments to 7 of 18 that have no magnetic order, and made weak magnets' moments several times too large. Its competing phases and elements may have used any of our builds. Put on one zero, their energies agreed within 0.13 meV per atom in nine of ten, but about one magnetic run in fifty ended in another state."}, "notes": ["The values with spin–orbit coupling rest on a further run, with no atom moved and the spins started along c. All the others leave it out.", "The polarisation is averaged over about 0.1 eV."], "caution": "Some of these results are doubtful; see the notes after them.", "structure": {"cell": {"a": 13.632, "b": 4.18, "c": 14.139, "beta": 112.7}, "sites": [["Sr", "2a", 0, 0, 0], ["Sr", "2a", 0.124, 0, 0.2881], ["Ca", "2a", 0.1318, 0, 0.6224], ["Ca", "2a", 0.2457, 0, 0.8949], ["Ca", "2a", 0.4427, 0, 0.3823], ["Ca", "2a", 0.4644, 0, 0.7561], ["Ca", "2a", 0.7874, 0, 0.1413], ["Ca", "2a", 0.808, 0, 0.5335], ["Au", "2a", 0.4455, 0, 0.1485], ["Au", "2a", 0.7989, 0, 0.7568]], "relaxed_in": "r²SCAN", "starting_structure": "a calculated one from the Alexandria database"}, "values": {"magnetic_order": "ferromagnetic", "kind_of_order_is_decided_in_this_method": false, "net_moment_μB_per_formula_unit": 0.2, "magnetisation_T": 0.012, "spin_polarisation_at_fermi_level_percent": 9, "with_spin_orbit": {"net_spin_moment_μB_per_formula_unit": 0.31}, "without_it_on_the_same_k_points": {"net_spin_moment_μB_per_formula_unit": 0.31}, "list_of_orders": [{"order": "parallel spins", "energy_meV_per_magnetic_atom": -16.1}, {"order": "no moments", "energy_meV_per_magnetic_atom": 0}]}, "ground_state": {"method": "r²SCAN", "program": "dft", "energy_above_hull_meV_per_atom": 33}, "notes_on_the_results": {"notes": ["A rougher run with slight opposed spins ended close enough in energy to parallel spins that those may not be the lowest, so the kind of order isn't decided.", "By their coarse meshes of k-points, the list's energies can be several meV off.", "The moment lies between the atoms. DFT often gives a metal weak moments that the real one lacks, so this one's may not be real.", "This is the lowest state found from 11 collinear starts. The list's distances and energies, per magnetic atom, are from rougher runs with fewer k-points, on the structure relaxed from parallel spins. With the two compared states relaxed and with the full k-points, the best other state lies 11.4 meV per magnetic atom higher. Most of the moment lies outside the spheres of the atoms that count as magnetic, so these energies aren't couplings between those atoms' spins. One rougher run, whose opposed spins are slight within the atomic spheres, ended 4.7 meV per magnetic atom above parallel spins, and isn't counted among the other states. So parallel spins may lead by less or not at all. The atoms that count as magnetic here are 1/3 of the Ca.", "Its states at the Fermi level have no value with spin–orbit coupling, since the ground state and the further runs with it and without it don't all have the same net moment, which may or may not be the coupling's doing."]}}